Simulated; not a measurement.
{"formula": "Eu2Pt2O7", "space_group": "Fd-3m", "property": "magnetic ordering temperature, exchange couplings and magnons", "method": {"name": "r²SCAN+U (U = 5.4 eV on Eu) linear response, with a classical Monte Carlo", "program": "The DFT code and UppASD 6.0.2", "known_error": "Our tests had too few crystals with such spins to give its error."}, "notes": ["The spins are turned slightly, with all the electrons free to relax, and the energy is mapped on E = −Σ J e·e over pairs of unit vectors, so a positive J favours parallel spins.", "The response is on a k-mesh of 64 points, with 232 empty bands and a smearing of 0.05 eV.", "The Curie–Weiss temperature is much rougher than an ordering temperature, and can have the wrong sign where couplings compete.", "The values leave out spin–orbit coupling.", "The remaining notes are on the crystal's structure and ground state.", "r²SCAN can make the volume of a compound of divalent Eu 5% too small. It also binds trivalent Eu too weakly, by about 0.6 eV for each Eu atom beyond its usual error, in our test against measurement.", "r²SCAN can choose the wrong magnetic order in a metal."], "caution": "Some of these results are doubtful; see the notes after them.", "structure": {"origin_choice": 2, "cell": {"a": 10.303}, "sites": [["Eu", "16c", 0, 0, 0], ["Pt", "16d", 0.5, 0.5, 0.5], ["O", "8a", 0.125, 0.125, 0.125], ["O", "48f", 0.4138, 0.125, 0.125]], "relaxed_in": "r²SCAN", "starting_structure": "a calculated one from the Materials Project"}, "values": {"curie_temperature_K": null}, "ground_state": {"method": "r²SCAN", "program": "dft", "energy_above_hull_meV_per_atom": 0, "magnetic_order": "ferromagnetic"}, "notes_on_the_results": {"notes": ["None of the figures below is given as a value, since its Eu has the moment of the trivalent ion, whose real orbital moment cancels its spin, so that the real crystal may lack the model's spins on Eu.", "In this calculation it is an insulator. Its spins are Eu 6.00 μB, with what they induce around them.", "The chief couplings in meV, each with the first atom's number of such neighbours: Eu–Eu +0.13 (6 at 3.64 Å), +0.01 (12 at 7.28 Å).", "All of one atom's couplings add up to: Eu +0.90 meV. The model fades them out between 7 and 14 Å, and each sum is of the faded ones, though the chief couplings are given whole.", "In the model this order is stable against every small turn, so no spiral, canting or other order lies lower.", "In a classical Monte Carlo (UppASD) it orders at 2.5 K, against 3.5 K in mean field. The Curie–Weiss temperature is +3.5 K for these classical spins, and would be (S + 1)/S times that for quantum spins S with the same magnons.", "Magnons, by UppASD's linear spin-wave theory without anisotropy: their band is 0.40 meV wide, and the stiffness D of ħω = Dq² is 0.85 meV Å². That is an exchange stiffness A of 0.03 pJ/m.", "In our tests this response put near neighbours' couplings up to about 4 meV too far in favour of the order that it started from. With couplings as weak as these, that can decide whether the order is stable, and raise its temperature and its magnons' energies and speeds.", "The remaining notes are on the crystal's structure and ground state.", "Its Eu has a moment of about 6 μB, which marks it as trivalent, or nearly so. The real trivalent ion has no moment in its ground state, since its orbital moment, which is left out here, cancels its spin. r²SCAN also puts its one empty majority-spin 4f level at or just above the Fermi level, which closes any real gap or makes it far too narrow.", "r²SCAN puts europium's filled 4f states too high, which often closes a gap, and then makes its magnetic order unreliable. In that functional the crystal's electrons nearly fill whole bands, so the real one may well be a semiconductor."]}, "run_times": {"this_property": ["r²SCAN+U single point (22 atoms, 4×4×4 k-mesh, spin-polarised, light settings): 13 s on 4 vCPUs (AMD EPYC).", "r²SCAN+U single point with exchange couplings (22 atoms, 4×4×4 k-mesh, spin-polarised): 2.4 min on 16 vCPUs (AMD EPYC).", "UppASD, classical Heisenberg Monte Carlo temperature scan with the model's ground state and spin waves (4 spins and 324 couplings per cell, supercells of some thousands of spins): 15 s on 16 vCPUs (AMD EPYC).", "Together these used 44 vCPU-minutes."]}}